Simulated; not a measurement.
{"material": "amorphous SiO₂/largely crystalline HfO₂ with an oxide layer of 75% Sc and 25% Sm", "family": "dipole layers between amorphous silica and largely crystalline hafnia", "design": {"dopant": "Sm", "codopant": "Sc", "share": 75}, "added_cations_1e14_per_cm2": {"Sc": 5.44, "Sm": 1.81}, "method": "Learned potentials made this structure. NEP89 quenched the two films, and PET-MAD relaxed them, and then, with every mass set to 25 u, melted the middle of the stack at 5000 K, held it at 3200 K for 4.5 ps, cooled it to 1400 K in 9 ps and then to 100 K, and relaxed it. r²SCAN in our DFT code at 500 eV (PAW, Γ point, dipole correction) then relaxed it for up to 12 steps, towards 0.12 eV/Å. Atoms tagged 0 stayed where the potentials put them, and those tagged 2 moved as one body. The undoped stacks' and crystalline oxides' values were calculated beforehand in our DFT code, with the same PAW files. A threshold shift is the vacuum step of a blank, which is the same stack with a layer of HfO₂, less this stack's. The learned potential is poor for open 4f shells, so it melted Y in place of Sm, and only the DFT relaxation tells the two apart. There Sm is trivalent, with its 4f electrons held in the core, so their levels are left out of the gap.", "check_against_measurements": "This method missed its check: for six elements, differences between mean shifts were 0.32 V off, where 0.25 was allowed and predicting no change gives 0.44. That supports a large change's direction, and not its size. The other quantities are unchecked. Measured with Sc alone, in other stacks: −0.05 V for a whole film of its oxide, with fixed charge taken out (Adachi et al., ECS Transactions 11(4), 157, 2007). No measured shift was compared for Sm.", "limits": "There is no silicon channel, gate metal or fixed charge, and the layer was put at the interface by hand. The potentials have no explicit long-range electrostatics. PET-MAD's energies favour large dipoles more than r²SCAN's do, so it probably exaggerates differences between layers. The slab's free faces can set its gap. The melt's height is fixed by an assumed volume for each oxide, which the added thickness mostly repeats.", "note": "This is one small glass. Its step scatters from glass to glass by 0.6 to 1.2 V, depending on the layer, so only the mean of many is a prediction. A state's shares are as our DFT code divides it among the atoms, and another division would give other shares.", "caution": "Some of these results are doubtful; see the notes after them.", "zero_of_the_shifts": "The blank only adds HfO₂ to HfO₂, which should shift nothing, yet its vacuum step lies 0.26 ± 0.05 V from that of the stack with no layer, for an unknown cause. So the zero of these shifts is unsure by about that much, and those from the blank were mostly more negative than the measured ones. This layer's mean shift is negative from the blank and positive from the stack with no layer, so the calculation doesn't show which way it moves a threshold.", "threshold_shift_of_all_cells_V": {"mean": -0.193, "standard_error": 0.064, "cells": 128, "mean_from_the_stack_with_no_layer": 0.072}, "r2SCAN": {"vacuum_step_hafnia_less_silica_eV": -1.6, "slab_gap_eV": 4.317, "highest_filled_state_shares": {"O": 0.94, "Si": 0.04, "Hf": 0.0, "Sc": 0.0, "Sm": 0.02}, "lowest_empty_state_shares": {"O": 0.39, "Si": 0.0, "Hf": 0.56, "Sc": 0.04, "Sm": 0.0}, "threshold_shift_V": 1.053, "largest_force_left_eV_per_angstrom": 0.086, "dopants": {"Sc": {"effective_coordination_number": 5.12, "oxygen_bond_angstrom": 2.089, "share_of_its_oxygens_on_Si": 0.46, "share_of_its_oxygens_on_Hf": 0.75}, "Sm": {"effective_coordination_number": 5.64, "oxygen_bond_angstrom": 2.302, "share_of_its_oxygens_on_Si": 0.25, "share_of_its_oxygens_on_Hf": 0.75}}, "Si_O_Si_bridges": 40, "oxygens_on_one_Si": 16, "O_O_bonds": 0}, "structure_from_the_learned_potentials": {"cell_angstrom": [10.5, 10.5, 29.0], "elements": "O O Si Si O O O O O Si O O O Si Si Si O O Si O Si O O Si O Si O Si O O O O O O O Si Si O Si O Si Si Si O O O Si Si O Si O O O O Si O O Si O O O O O O Si O O O O O Si O Hf O O O O Hf Hf Hf O O O O O Hf O Hf O Hf O O O O Hf Hf O O Hf O O O Hf Hf Hf O O O O Hf O O Hf O O Hf Hf O O O O O O O O Hf O Hf O O O O Hf O O O Hf Hf O Hf O O Hf O O O O Sc Sc Sc Sc Sm O O Sm O O Sc Sc O O O O O", "tags": "01011100010100111110101100111011011000000010000101000001101110110101001122121222111121212111222212121112122211222112112212211112111212212221121211111111111111111111", "positions_angstrom": [[4.548, 9.423, 6.539], [9.922, 3.625, 9.49], [1.286, 8.733, 9.148], [0.61, 2.635, 9.975], [4.272, 10.291, 16.132], [3.72, 0.184, 10.472], [8.358, 1.677, 8.71], [8.595, 7.397, 8.003], [8.01, 4.345, 7.815], [4.527, 6.58, 10.543], [7.079, 8.586, 6.05], [0.072, 1.731, 11.169], [4.397, 6.359, 8.926], [4.321, 5.8, 7.43], [3.115, 9.429, 11.266], [1.777, 9.983, 13.975], [8.656, 5.98, 10.114], [1.336, 1.916, 17.65], [2.576, 3.987, 14.736], [0.946, 1.65, 8.692], [9.334, 7.303, 9.469], [2.76, 8.645, 8.461], [5.978, 1.265, 9.94], [5.652, 9.445, 16.157], [8.089, 6.135, 5.824], [7.242, 4.876, 6.47], [2.957, 9.75, 12.865], [4.377, 1.608, 10.024], [0.613, 0.392, 13.278], [6.336, 0.711, 5.568], [3.96, 8.031, 11.02], [3.673, 5.388, 11.345], [6.229, 2.314, 7.607], [7.2, 4.034, 11.434], [9.748, 10.446, 15.78], [0.662, 1.818, 7.081], [0.393, 9.435, 6.474], [3.767, 2.085, 8.541], [6.037, 2.273, 6.009], [2.039, 2.406, 6.505], [8.977, 3.139, 8.278], [6.831, 1.205, 8.608], [9.893, 1.168, 12.5], [0.237, 0.528, 6.175], [6.647, 10.227, 7.987], [4.456, 2.57, 5.868], [3.451, 2.866, 7.124], [8.464, 9.048, 12.061], [1.895, 8.942, 6.032], [2.28, 4.549, 11.752], [9.952, 2.892, 6.996], [6.951, 3.549, 5.498], [3.434, 4.455, 7.406], [9.718, 8.455, 5.88], [8.378, 7.651, 6.416], [4.286, 2.684, 11.176], [1.808, 3.574, 10.542], [3.227, 8.516, 6.887], [6.968, 8.612, 12.413], [2.767, 3.7, 13.116], [1.973, 0.458, 15.297], [3.613, 6.975, 6.559], [6.0, 8.597, 17.552], [6.061, 6.291, 11.061], [6.135, 9.835, 6.489], [8.732, 0.135, 12.056], [0.512, 7.299, 9.325], [3.347, 3.146, 15.961], [0.296, 9.447, 8.087], [5.799, 5.492, 6.864], [7.589, 5.558, 11.266], [1.591, 9.257, 10.65], [1.542, 0.133, 21.972], [5.377, 8.887, 21.493], [1.286, 7.007, 19.777], [0.173, 0.136, 23.445], [10.404, 6.354, 15.034], [9.379, 1.882, 23.073], [1.541, 7.133, 21.971], [9.379, 8.881, 23.075], [4.106, 3.64, 19.536], [6.401, 5.576, 17.584], [6.685, 0.238, 16.103], [9.066, 2.546, 16.643], [5.422, 7.136, 23.451], [7.115, 7.373, 14.035], [8.234, 0.132, 23.501], [5.142, 5.37, 19.31], [2.654, 1.883, 21.689], [10.349, 5.309, 19.364], [8.946, 5.343, 17.534], [6.629, 3.814, 19.769], [0.174, 7.136, 23.446], [8.233, 3.633, 23.5], [4.126, 8.881, 23.076], [6.79, 7.133, 21.977], [5.841, 3.266, 17.074], [0.126, 5.388, 21.488], [2.463, 7.041, 18.18], [7.902, 1.883, 21.689], [9.17, 6.992, 19.385], [9.421, 0.495, 18.962], [7.743, 3.654, 17.959], [1.541, 3.633, 21.972], [5.046, 8.74, 19.395], [8.233, 7.132, 23.502], [5.422, 0.135, 23.45], [7.902, 5.384, 21.688], [5.858, 0.052, 19.82], [5.437, 1.999, 19.341], [7.904, 8.882, 21.689], [5.422, 3.635, 23.452], [4.126, 5.382, 23.078], [3.98, 1.538, 18.013], [1.379, 3.676, 19.816], [4.126, 1.882, 23.078], [8.396, 0.526, 17.227], [3.78, 5.43, 17.648], [0.127, 8.887, 21.489], [5.376, 5.388, 21.494], [6.048, 5.707, 14.362], [0.173, 3.634, 23.444], [2.981, 3.634, 23.5], [9.034, 8.457, 10.62], [1.134, 5.273, 17.707], [0.279, 1.876, 19.379], [7.207, 1.717, 18.39], [6.791, 0.132, 21.978], [8.169, 7.441, 15.783], [9.35, 3.518, 19.313], [6.502, 7.204, 19.71], [2.982, 0.132, 23.5], [10.067, 8.417, 15.745], [0.126, 1.888, 21.487], [2.655, 8.883, 21.685], [1.372, 0.177, 19.836], [9.378, 5.383, 23.074], [6.79, 3.633, 21.977], [5.375, 1.888, 21.494], [5.061, 4.825, 15.862], [8.756, 8.961, 17.638], [2.98, 7.132, 23.499], [7.755, 7.166, 17.911], [2.654, 5.383, 21.687], [1.17, 8.572, 14.453], [1.123, 5.569, 12.167], [8.3, 6.1, 12.662], [2.715, 3.478, 18.093], [0.123, 1.689, 15.188], [10.287, 6.616, 13.096], [10.358, 4.824, 16.189], [5.345, 3.918, 12.5], [3.28, 5.413, 14.985], [3.306, 8.962, 18.287], [10.355, 8.947, 19.271], [1.022, 3.627, 15.08], [0.897, 8.244, 17.309], [5.03, 1.788, 15.96], [2.627, 0.188, 17.316], [9.249, 8.392, 13.402], [3.938, 6.977, 19.656], [5.388, 3.144, 14.537], [5.706, 8.447, 14.935], [9.482, 2.2, 13.65]]}, "structure_after_r2SCAN": {"cell_angstrom": [10.5, 10.5, 29.0], "elements": "O O Si Si O O O O O Si O O O Si Si Si O O Si O Si O O Si O Si O Si O O O O O O O Si Si O Si O Si Si Si O O O Si Si O Si O O O O Si O O Si O O O O O O Si O O O O O Si O Hf O O O O Hf Hf Hf O O O O O Hf O Hf O Hf O O O O Hf Hf O O Hf O O O Hf Hf Hf O O O O Hf O O Hf O O Hf Hf O O O O O O O O Hf O Hf O O O O Hf O O O Hf Hf O Hf O O Hf O O O O Sc Sc Sc Sc Sm O O Sm O O Sc Sc O O O O O", "tags": "01011100010100111110101100111011011000000010000101000001101110110101001122121222111121212111222212121112122211222112112212211112111212212221121211111111111111111111", "positions_angstrom": [[4.548, 9.423, 6.539], [9.919, 3.676, 9.45], [1.286, 8.733, 9.148], [0.613, 2.697, 9.914], [4.01, 10.178, 15.868], [3.772, 0.058, 10.34], [8.358, 1.677, 8.71], [8.595, 7.397, 8.003], [8.01, 4.345, 7.815], [4.544, 6.547, 10.528], [7.079, 8.586, 6.05], [0.058, 1.86, 11.134], [4.397, 6.359, 8.926], [4.321, 5.8, 7.43], [3.14, 9.384, 11.218], [1.594, 9.91, 13.732], [8.7, 5.956, 10.021], [1.001, 1.85, 17.219], [2.338, 3.97, 14.472], [0.946, 1.65, 8.692], [9.355, 7.298, 9.435], [2.76, 8.645, 8.461], [5.977, 1.292, 9.942], [5.382, 9.342, 15.798], [8.089, 6.135, 5.824], [7.242, 4.876, 6.47], [2.922, 9.77, 12.789], [4.353, 1.534, 9.984], [0.464, 0.334, 13.036], [6.336, 0.711, 5.568], [3.972, 7.977, 11.036], [3.684, 5.35, 11.278], [6.229, 2.314, 7.607], [7.337, 3.949, 11.235], [9.532, 10.396, 15.501], [0.662, 1.818, 7.081], [0.393, 9.435, 6.474], [3.767, 2.085, 8.541], [6.037, 2.273, 6.009], [2.039, 2.406, 6.505], [8.977, 3.139, 8.278], [6.831, 1.205, 8.608], [9.763, 1.195, 12.344], [0.237, 0.528, 6.175], [6.647, 10.227, 7.987], [4.456, 2.57, 5.868], [3.451, 2.866, 7.124], [8.305, 9.122, 11.901], [1.895, 8.942, 6.032], [2.234, 4.595, 11.594], [9.952, 2.892, 6.996], [6.951, 3.549, 5.498], [3.434, 4.455, 7.406], [9.718, 8.455, 5.88], [8.378, 7.651, 6.416], [4.136, 2.536, 11.171], [1.823, 3.674, 10.334], [3.227, 8.516, 6.887], [6.807, 8.627, 12.095], [2.552, 3.635, 12.896], [1.715, 0.288, 15.11], [3.613, 6.975, 6.559], [5.731, 8.458, 17.169], [6.073, 6.181, 11.037], [6.135, 9.835, 6.489], [8.596, 0.202, 11.804], [0.512, 7.299, 9.325], [3.119, 3.071, 15.624], [0.296, 9.447, 8.087], [5.799, 5.492, 6.864], [7.659, 5.492, 11.154], [1.595, 9.226, 10.651], [1.305, 0.034, 21.58], [5.14, 8.788, 21.1], [1.037, 6.882, 19.395], [-0.063, 0.038, 23.052], [10.213, 6.381, 14.695], [9.142, 1.783, 22.68], [1.305, 7.034, 21.578], [9.142, 8.782, 22.682], [3.824, 3.548, 19.223], [6.136, 5.471, 17.198], [6.416, 0.133, 15.751], [8.783, 2.429, 16.357], [5.185, 7.037, 23.058], [6.896, 7.301, 13.698], [7.997, 0.033, 23.108], [4.877, 5.251, 18.951], [2.417, 1.784, 21.296], [10.091, 5.217, 18.978], [8.668, 5.222, 17.177], [6.378, 3.72, 19.42], [-0.062, 7.036, 23.053], [7.997, 3.534, 23.107], [3.89, 8.782, 22.683], [6.554, 7.034, 21.584], [5.483, 3.144, 16.92], [-0.11, 5.29, 21.095], [2.212, 6.921, 17.804], [7.665, 1.784, 21.296], [8.9, 6.874, 19.0], [9.139, 0.418, 18.61], [7.496, 3.527, 17.627], [1.305, 3.534, 21.579], [4.787, 8.624, 19.016], [7.996, 7.033, 23.109], [5.186, 0.036, 23.057], [7.666, 5.285, 21.295], [5.542, -0.047, 19.402], [5.151, 1.922, 18.955], [7.668, 8.783, 21.296], [5.186, 3.536, 23.059], [3.889, 5.283, 22.685], [3.636, 1.464, 17.688], [1.121, 3.574, 19.415], [3.89, 1.782, 22.685], [8.109, 0.44, 16.872], [3.511, 5.296, 17.315], [-0.109, 8.788, 21.096], [5.139, 5.288, 21.101], [5.854, 5.619, 14.075], [-0.063, 3.535, 23.051], [2.745, 3.535, 23.107], [9.081, 8.428, 10.607], [0.852, 5.208, 17.319], [-0.009, 1.803, 18.981], [6.943, 1.599, 18.062], [6.554, 0.033, 21.585], [7.911, 7.29, 15.452], [9.079, 3.429, 18.985], [6.248, 7.094, 19.332], [2.745, 0.033, 23.107], [9.758, 8.373, 15.406], [-0.11, 1.789, 21.094], [2.418, 8.784, 21.292], [1.173, 0.136, 19.395], [9.141, 5.284, 22.681], [6.554, 3.534, 21.584], [5.139, 1.789, 21.101], [4.842, 4.725, 15.578], [8.466, 8.862, 17.232], [2.744, 7.034, 23.106], [7.48, 7.05, 17.543], [2.417, 5.284, 21.294], [0.93, 8.461, 14.002], [1.123, 5.679, 11.974], [8.301, 6.112, 12.527], [2.459, 3.381, 17.74], [-0.015, 1.627, 15.068], [10.348, 6.873, 12.81], [10.059, 4.835, 15.779], [5.416, 3.835, 12.312], [3.078, 5.381, 14.711], [3.038, 8.836, 17.966], [10.112, 8.855, 18.865], [0.795, 3.621, 14.822], [0.683, 8.159, 16.897], [4.748, 1.676, 15.707], [2.331, 0.052, 17.083], [8.965, 8.494, 13.305], [3.682, 6.858, 19.288], [5.305, 3.05, 14.389], [5.459, 8.377, 14.553], [9.316, 2.152, 13.534]]}, "notes_on_the_results": {"known_limit": "Where our DFT code holds a lanthanide's 4f shell in the core, it uses pslibrary's PAW files with an added f projector. That projector was set by agreement with VASP, so a repeat in VASP isn't wholly independent. "}, "run_times": ["melt and quench of 2 cells with the learned potential PET-MAD, 64 runs (164 atoms): 2,531 to 5,647 s each on 4 vCPUs (AMD EPYC, Intel Xeon).", "r²SCAN relaxation in our DFT code, 128 runs (164 atoms): 131 to 772 s each on 16 vCPUs (AMD EPYC, Intel Xeon).", "HSE06 single point in our DFT code, 4 runs (164 atoms): 539 to 1,003 s each on 16 vCPUs (AMD EPYC, Intel Xeon)."]}